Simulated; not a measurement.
{"reaction": "Zr(NCO)(NMe2)3 → Zr(NMe2)3 + NCO", "what": "Loss of NCO from tris(dimethylamido)(isocyanato)zirconium as a radical, in the gas", "ligands": {"NCO": "isocyanato", "NMe2": "dimethylamido"}, "about": "Each species is calculated as one uncharged molecule in vacuum, in its lowest form found, whatever its form in a real solid, liquid or vapour. Molecules are chosen to fill series, and some have never been made.", "series": ["Loss of NCO from M(NCO)(NMe2)3 as a radical, in the gas", "Loss of X from Zr(NMe2)3X as a radical, in the gas", "Loss of NCO from Zr(NCO)Z3 as a radical, in the gas"], "method": {"program": "The DFT code, in Gaussian basis sets, with all electrons and scalar relativity (X2C).", "structures": "Shapes, conformers and spins were searched with the learned potential OrbMol-v2. The lowest few of each spin were then relaxed in PBE0-D3(BJ), which also gave the harmonic vibrations. That used x2c-TZVPPall on C and H, and the energies' basis on other atoms.", "energies": "Single points on those structures, each with a search for lower electronic states, in x2c-TZVPPall (quadruple zeta from K on) with added diffuse functions, and with no counterpoise correction. Open shells are unrestricted, and so is a singlet where that lowers it. Each species has the spin that is lowest in ωB97M-V, which is the main method. ωB97M(2) is a double hybrid. Its second-order term can fail badly for a partly filled d shell, above all in the first row.", "CCSD(T)": "On restricted Hartree–Fock orbitals, in x2c-TZVPPall, plus MP2's change on going to x2c-QZVPPall with added diffuse functions. Hf to Hg instead have cc-pwCVTZ-PP and cc-pwCVQZ-PP, with core potentials. The valence is correlated, with any shells just under it, and the rest is frozen. It isn't extrapolated to a complete basis.", "thermal_terms": "An ideal gas at 1 bar, of rigid rotors with PBE0-D3(BJ)'s unscaled harmonic vibrations. The entropy of modes under about 100 cm⁻¹ is damped by Grimme's formula. Only one conformer counts, so entropies and free energies of floppy molecules are rough. All the methods share these terms, and the spin–orbit shift.", "charges_and_bond_orders": "Intrinsic charges and spin populations come from the DFT code's own form of intrinsic atomic orbitals, and bond orders are Wiberg–Mayer indices in similar orbitals.", "spin_orbit_coupling": "Its shift is that of self-consistent two-component PBE0, in a triple-zeta basis with spin–orbit core potentials on heavy atoms. A light degenerate radical has its first-order lowering instead, and a free F, Cl or Br atom has its hydride's shift plus that lowering (an atom's from the DFT code's built-in PBE atom)."}, "check_against_measurements": "This reaction counts as unchecked, as the check had too few cases like it. On 30 measured transition metals' bond enthalpies (nearly all to F, Cl or methyl, and none of them to Zr or Hf), ωB97M-V is off by a mean of 18 kJ/mol (4.8%), and passes the marks that were set beforehand.", "check_of_the_search": "Of 139 random reactions that were searched again, with 2.5 times the effort and other random starts, 0 of 263 species and 2 of 32 saddles came out over 4 kJ/mol lower. The largest fall in a barrier was 41 kJ/mol (13%). The reaction enthalpies moved by a mean of 0.1 kJ/mol (0.04%). That leaves out 1 whose repeat hadn't ended.", "products_less_reactants": {"enthalpy_at_298_K_kJ_per_mol": {"ωB97M-V": 528.3, "PBE0-D3(BJ)": 518.5, "r²SCAN-D4": 512.3, "ωB97M(2)": 532.6, "CCSD(T)": 526.7}, "agreement": "The 5 values agree on its sign. They span 20 kJ/mol, or 4% of ωB97M-V's.", "its_parts_kJ_per_mol": {"ωB97M-V electronic energy": 537.0, "spin–orbit shift": -0.6, "PBE0-D3(BJ) zero-point energy": -8.8, "heating to 298 K": 0.6}, "PBE0-D3(BJ)_entropy_at_298_K_J_per_mol_K": 164, "ωB97M-V_Gibbs_energy_at_1_bar_kJ_per_mol": {"298 K": 479, "500 K": 444, "700 K": 409}, "D3(BJ)_dispersion's_part_of_PBE0's_value_kJ_per_mol": 12.4}, "the_broken_bond_in_PBE0-D3(BJ)": {"ligand": "NCO", "distances_Å": {"Zr–N": 2.102}, "bond_order": 0.68, "relaxed_force_constant_N_per_m": 235, "ligand's_intrinsic_charge_e": -0.55, "ligand's_Bader_charge_e": -0.76, "electronic_energy_to_part_the_unrelaxed_fragments_kJ_per_mol": 548, "their_relaxation_afterwards_kJ_per_mol": {"the rest": -18, "the ligand": -2}}, "ceilings_on_the_rate": {"method": "A rough ceiling, as no path was searched: the equilibrium constant, times the rate at which the two products would rejoin if every collision of hard spheres 5 Å across did so, and at most kT/h. A barrier to rejoining, a change of spin or the need to line up makes the real rate lower, perhaps by powers of ten. It's the forward rate alone, in the high-pressure limit, so a small molecule at a reactor's pressure can be far slower, and a surface far faster. The rates aren't checked against measurements, and an error of 10 kJ/mol changes one 8-fold at 300 °C. The methods share their entropies, whose error can be tenfold too, and isn't in the spread.", "200 °C": {"log10_of_the_rate_per_s": {"ωB97M-V": -39.7, "PBE0-D3(BJ)": -38.6, "r²SCAN-D4": -38.0, "ωB97M(2)": -40.2, "CCSD(T)": -39.5}, "spread_across_methods_in_powers_of_ten": 2.2, "in_ωB97M-V": {"set_by": "the products' parting", "ΔH_kJ_per_mol": 527, "log10_of_the_prefactor_of_exp(−ΔH/RT)_per_s": 18.4}}, "300 °C": {"log10_of_the_rate_per_s": {"ωB97M-V": -29.5, "PBE0-D3(BJ)": -28.6, "r²SCAN-D4": -28.1, "ωB97M(2)": -29.9, "CCSD(T)": -29.4}, "spread_across_methods_in_powers_of_ten": 1.9, "in_ωB97M-V": {"set_by": "the products' parting", "ΔH_kJ_per_mol": 526, "log10_of_the_prefactor_of_exp(−ΔH/RT)_per_s": 18.4}}, "400 °C": {"log10_of_the_rate_per_s": {"ωB97M-V": -22.3, "PBE0-D3(BJ)": -21.6, "r²SCAN-D4": -21.1, "ωB97M(2)": -22.7, "CCSD(T)": -22.2}, "spread_across_methods_in_powers_of_ten": 1.6, "in_ωB97M-V": {"set_by": "the products' parting", "ΔH_kJ_per_mol": 525, "log10_of_the_prefactor_of_exp(−ΔH/RT)_per_s": 18.4}}}, "species": [{"species": "Zr(NCO)(NMe2)3", "name": "tris(dimethylamido)(isocyanato)zirconium", "formula": "C7H18N4OZr", "spin": "singlet", "starts_relaxed": {"by the learned potential": 32, "by DFT, until clearly higher": 1}, "in_PBE0-D3(BJ)": {"bonds_to_the_centre": [{"ligand": "NCO", "count": 1, "distances_Å": {"Zr–N": 2.102}, "bond_order": 0.68, "relaxed_force_constant_N_per_m": 235, "ligand's_intrinsic_charge_e": -0.55}, {"ligand": "NMe2", "count": 3, "distances_Å": {"Zr–N": 2.025}, "bond_order": 1.02, "relaxed_force_constant_N_per_m": 301, "ligand's_intrinsic_charge_e": -0.28}], "angles_degrees": {"N–Zr–N": [109, 110]}, "centre's_charge_e": {"intrinsic": 1.4, "Bader": 2.42}, "dipole_moment_D": 4.39, "highest_filled_level_eV": -6.44, "orbital_gap_eV": 6.01, "zero_point_energy_kJ_per_mol": 674.9, "entropy_at_298_K_J_per_mol_K": 594, "strongest_harmonic_infrared_bands_[cm⁻¹,km/mol]": [[978, 368], [1293, 165], [2332, 2110], [2975, 524], [3016, 211]], "atoms_Å": "Zr 0.000 0.000 0.000; O -3.907 0.990 1.937; C -2.883 0.727 1.429; N -1.839 0.460 0.909; C 1.586 0.990 2.236; N 1.448 -0.182 1.403; C 2.319 -1.258 1.793; H 1.358 0.776 3.289; H 2.600 1.409 2.189; H 0.896 1.783 1.917; H 2.175 -2.120 1.140; H 3.376 -0.964 1.731; H 2.131 -1.579 2.827; C -0.586 -2.850 -0.198; N -0.141 -1.746 -1.016; C 0.038 -2.104 -2.397; H -0.730 -2.534 0.844; H -1.547 -3.256 -0.542; H 0.142 -3.672 -0.187; H -0.892 -2.481 -2.845; H 0.365 -1.238 -2.976; H 0.797 -2.890 -2.515; C -0.466 1.727 -2.300; N 0.535 1.465 -1.292; C 1.667 2.347 -1.378; H -0.070 1.587 -3.316; H -1.320 1.044 -2.193; H -0.864 2.748 -2.231; H 2.391 2.117 -0.595; H 1.372 3.401 -1.270; H 2.179 2.252 -2.345"}}, {"species": "Zr(NMe2)3", "name": "tris(dimethylamido)zirconium", "formula": "C6H18N3Zr", "spin": "doublet", "⟨S²⟩_in_ωB97M-V": 0.752, "starts_relaxed": {"by the learned potential": 32, "by DFT, until clearly higher": 1}, "in_PBE0-D3(BJ)": {"bonds_to_the_centre": [{"ligand": "NMe2", "count": 3, "distances_Å": {"Zr–N": 2.038}, "bond_order": 1.01, "relaxed_force_constant_N_per_m": 280, "ligand's_intrinsic_charge_e": -0.32}], "angles_degrees": {"N–Zr–N": [120]}, "centre's_charge_e": {"intrinsic": 0.97, "Bader": 1.82}, "centre's_intrinsic_spin_population": 1.06, "dipole_moment_D": 0.15, "highest_filled_level_eV": -3.89, "orbital_gap_eV": 3.01, "zero_point_energy_kJ_per_mol": 639.4, "entropy_at_298_K_J_per_mol_K": 526, "strongest_harmonic_infrared_bands_[cm⁻¹,km/mol]": [[549, 135], [982, 383], [1288, 153], [2968, 727], [3006, 228]], "atoms_Å": "Zr 0.000 0.000 0.000; C 1.768 2.464 -0.883; N 0.737 1.900 -0.054; C 0.171 2.877 0.843; H 2.158 1.722 -1.584; H 1.389 3.305 -1.481; H 2.613 2.841 -0.289; H 0.935 3.313 1.503; H -0.584 2.424 1.495; H -0.311 3.705 0.303; C -2.217 -1.719 1.071; N -1.838 -0.353 0.808; C -2.877 0.574 1.168; H -1.401 -2.409 0.830; H -3.095 -2.025 0.484; H -2.457 -1.877 2.132; H -3.108 0.536 2.243; H -2.591 1.600 0.924; H -3.810 0.362 0.627; C 2.380 -1.300 -1.291; N 0.989 -1.499 -0.965; C 0.509 -2.780 -1.409; H 2.557 -1.315 -2.376; H 3.017 -2.074 -0.840; H 2.740 -0.338 -0.911; H -0.555 -2.899 -1.192; H 0.632 -2.901 -2.495; H 1.046 -3.610 -0.926"}}, {"species": "NCO", "name": "the neutral radical of the isocyanato ligand", "formula": "CNO", "smiles": "[N]=C=O", "spin": "doublet", "⟨S²⟩_in_ωB97M-V": 0.764}], "run_times": ["search over shapes, conformers and spins, with the learned potential OrbMol-v2, 3 runs (3 to 31 atoms): 10 to 353 s each on 4 vCPUs (AMD EPYC).", "PBE0-D3(BJ) relaxations and vibrations, in the DFT code, 2 runs (28 to 31 atoms): 262 to 417 s each on 16 vCPUs (AMD EPYC).", "single points in four functionals, with PBE0's charges and bond orders, in the DFT code, 2 runs (28 to 31 atoms): 202 to 235 s each on 16 vCPUs (AMD EPYC).", "PBE0-D3(BJ) relaxations and vibrations, in the DFT code (3 atoms): 67 s on 4 vCPUs (Intel Xeon).", "single points in four functionals, with PBE0's charges and bond orders, in the DFT code (3 atoms): 20 s on 4 vCPUs (AMD EPYC).", "PBE0 single points without and with spin–orbit coupling, in the DFT code (31 atoms): 39 s on 16 vCPUs (AMD EPYC).", "CCSD(T) in a triple-zeta basis, and MP2 in a quadruple-zeta one, in the DFT code, 2 runs (28 to 31 atoms): 54 to 113 s each on one H200.", "PBE0 single points without and with spin–orbit coupling, in the DFT code (28 atoms): 133 s on 8 vCPUs (AMD EPYC).", "PBE0 single points without and with spin–orbit coupling, in the DFT code (3 atoms): 14 s on 4 vCPUs (AMD EPYC).", "CCSD(T) in a triple-zeta basis, and MP2 in a quadruple-zeta one, in the DFT code (3 atoms): 20 s on 4 vCPUs (AMD EPYC).", "PBE0-D3(BJ) single points of the two unrelaxed fragments, in the DFT code (28 atoms): 39 s on 8 vCPUs (AMD EPYC)."]}